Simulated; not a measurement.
{"formula": "MgCr3(SO4)6", "space_group": "R3", "property": "surface energy and work function", "of": {"face": "(1 0 -1 1)", "terminations": ["2 O, with Mg at 0.13 Å, half a plane of O at 0.24 Å and S at 0.81 Å beneath it as cut", "half a plane of O, with 2 O at 0.64 Å beneath it as cut"]}, "method": {"name": "r²SCAN on a slab", "program": "dft", "known_error": "In our r²SCAN tests on four faces of Fe and Ni, work functions were 0.25 to 1.0 eV too low, and Fe's mean surface energy matched measurement; other magnets' are untested."}, "notes": ["The slab was started in the crystal's magnetic order, and no other was tried at the face.", "The surface stress is rough: in our test on one face of a metal, it went from 0.8 to 1.9 N/m with the mesh and the thickness.", "The moments are sizes, for each element's outermost atoms, however deep those lie. Each is within a sphere whose radius is about 0.4 of its atom's shortest bond, so a change in that bond at the face changes the value by that alone.", "The cut isn't flat, but goes round some atoms.", "The cut breaks 4.8 Cr–O (1.95 to 1.98 Å) and 4.8 Mg–O (2.03 to 2.04 Å) bonds per nm², for the two new faces together.", "The slab's two sides differ, so its energy and stress are their means, and any pair of numbers is in the order of the terminations.", "The slab's atoms weren't shaken in DFT, so any distortion that orders the orbitals at the face may have been missed. In our tests with a U on six faces whose ions have a choice of orbitals, shaking lowered two surface energies, by 12 and 23%.", "The slab is bare and stoichiometric. A learned potential (PET-OMat) chose its cut and starting positions, from which r²SCAN relaxed it, with its middle held. A reconstruction may have been missed, and no other thickness was tried.", "The remaining notes are on the crystal's structure and ground state.", "r²SCAN can choose the wrong magnetic order, or give one to a crystal that really has none."], "caution": "Some of these results are doubtful; see the notes after them.", "values": {"mean_surface_energy_J_per_m2": 0.8, "work_function_eV": [7.45, 8.22], "mean_tensile_surface_stress_averaged_over_directions_N_per_m": 0.2, "outer_atoms_move_out_from_slab_middle_A": [{"O": {"least": -0.11, "greatest": -0.01}}, {"O": -0.1}], "moment_within_spheres_of_topmost_atoms_μB": [{"Cr": 2.28}, {"Cr": 1.6}], "their_moment_within_spheres_in_the_crystal_μB": [{"Cr": 2.35}, {"Cr": 2.35}]}, "structure": {"cell": {"a": 8.125, "c": 22.214}, "sites": [["Mg", "3a", 0, 0, 0.0002], ["Cr", "3a", 0, 0, 0.2055], ["Cr", "3a", 0, 0, 0.5108], ["Cr", "3a", 0, 0, 0.7139], ["S", "9b", 0.0428, 0.6687, 0.7758], ["S", "9b", 0.0463, 0.3744, 0.2734], ["O", "9b", 0.0193, 0.805, 0.0529], ["O", "9b", 0.0392, 0.2162, 0.9452], ["O", "9b", 0.0812, 0.2184, 0.5602], ["O", "9b", 0.0979, 0.2307, 0.2562], ["O", "9b", 0.1425, 0.459, 0.331], ["O", "9b", 0.1664, 0.7054, 0.4362], ["O", "9b", 0.1912, 0.753, 0.8234], ["O", "9b", 0.1901, 0.7472, 0.1285]], "relaxed_in": "r²SCAN", "starting_structure": "a calculated one from the Materials Project", "slab": {"atoms": 68, "thickness_A": 13.4, "surface_cell": {"a": 8.12, "b": 8.77, "gamma": 117.6}}}, "ground_state": {"method": "r²SCAN", "program": "dft", "energy_above_hull_meV_per_atom": 7, "magnetic_order": "ferromagnetic", "kind_of_order_is_decided_in_this_method": false}, "notes_on_the_results": {"notes": ["Those differ slightly, which adds to the error of any difference between the runs, and can by itself fail a check.", "Relaxing moves O atoms by up to 1.4 Å, so the values are of a face that has rearranged, and may no longer end as it was cut.", "In r²SCAN+U (U = 1 eV on Cr) the crystal has a gap of 0.19 eV. Here it's relaxed and cut without the U, which our slabs keep only for closed shells, or for magnets with a clear gap. The slab's d or f electrons may still have settled in other orbitals than the crystal's, which isn't checked directly.", "Another cut of this face gives 0.8 J/m², as the mean of its two sides.", "The remaining notes are on the crystal's structure and ground state.", "The magnetic order is undecided, since the lowest states are too close to rank with confidence.", "The Cr ions lie on a symmetry axis and, by a rough count from the net moment, may have their d level partly filled. Uniform strains that split it led to no clearly lower state, but no run started from a Jahn–Teller distortion that alternates from ion to ion. So r²SCAN could have missed a gap that needs such a distortion, or an order of the orbitals or charges.", "Without a U, the gap in r²SCAN of a compound with moments on an open d shell can be several times too narrow."]}, "run_times": {"this_property": ["The learned potential PET-OMat, first guess at the structure, which DFT may not use (34 atoms): 9 s on 4 vCPUs (AMD EPYC).", "The learned potential PET-OMat, screening and relaxations of candidate slabs, 4 runs: from 2.2 min (at most 96 atoms, 1 face) to 7.7 min (at most 200 atoms, 10 faces) on 16 vCPUs (AMD EPYC), summing to 15 min.", "r²SCAN relaxation in a fixed cell, 4 runs (68 atoms, 25 k-points, spin-polarised, cell with vacuum): from 3.2 min to 11 min (both of those: 9 steps) on 16 vCPUs (Intel Xeon), summing to 32 min.", "r²SCAN single point, 7 runs (spin-polarised): from 2.1 min (68 atoms, 49 k-points, cell with vacuum) to 10 min (34 atoms, 490 k-points) on 16 vCPUs, summing to 37 min.", "r²SCAN single point with band energies (68 atoms, 49 k-points, bands at 20 k-points, spin-polarised, cell with vacuum): 7.7 min on 16 vCPUs (Intel Xeon).", "r²SCAN relaxation in a fixed cell (68 atoms, 25 k-points, spin-polarised, cell with vacuum, 18 steps): 45 min on 16 vCPUs (Intel Xeon).", "r²SCAN single point (68 atoms, 49 k-points, spin-polarised, cell with vacuum): 3.2 min on 16 vCPUs (AMD EPYC).", "Together these used 37 vCPU-hours.", "These runs were for 5 cuts of its faces together."]}}